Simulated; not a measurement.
{"formula": "ZnSe2", "space_group": "Pa-3", "property": "electric field gradients and quadrupole couplings", "method": {"name": "r²SCAN", "program": "dft", "known_error": "In our tests on 74 crystals, 83 quadrupole couplings of various elements lay typically 10% from the measured ones, and within 25% four times in five, though small ones can be far off."}, "notes": ["The gradients are for atoms at rest. Vzz is the tensor's principal value of largest size. A coupling is the size of eQVzz/h, for the isotope's tabulated quadrupole moment Q (Stone, IAEA, INDC(NDS)-0833, 2021).", "The remaining notes are on the crystal's structure and ground state.", "The gap in r²SCAN is typically 20 to 30% too narrow, by our tests."], "values": {"sites": {"Zn": {"Vzz_1e21_V_per_m2": 0.56, "asymmetry": 0.0, "Vzz_axis": "along ⟨111⟩", "isotope": "67Zn", "quadrupole_coupling_size_MHz": 1.65, "highest_NQR_line_MHz": 0.496}, "Se": {"Vzz_1e21_V_per_m2": 48.7, "asymmetry": 0.0}}}, "structure": {"cell": {"a": 6.307}, "sites": [["Zn", "4a", 0, 0, 0], ["Se", "8c", 0.3917, 0.3917, 0.3917]], "relaxed_in": "r²SCAN", "starting_structure": "a calculated one from the Materials Project"}, "ground_state": {"method": "r²SCAN", "program": "dft", "energy_above_hull_meV_per_atom": 135, "magnetic_order": "none"}, "notes_on_the_results": {"notes": ["Among the atoms of Zn, Vzz lies along 4 different directions."]}, "run_times": {"this_property": ["r²SCAN single point with electric field gradients (12 atoms, 250 k-points): 9 s on 4 vCPUs (AMD EPYC)."]}}